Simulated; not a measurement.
{"formula": "Sr6GaN5", "space_group": "P6_3/mcm", "property": "orbital make-up of the electronic states", "method": {"name": "r²SCAN, with Löwdin's projections of the states", "program": "our DFT code", "known_error": "In our tests on 61 crystals, our DFT code and VASP agreed within 0.05 eV on a centre and 1 point on a share nine times in ten, but another choice of orbitals often changes a share by 10 to 60% of itself, and typically moves a centre by 0.1 eV, or by 0.3 for an early metal's d and 0.7 for a metal's p."}, "notes": ["Our DFT code projects the states on free atoms' orbitals, made orthogonal by Löwdin's method, and our own script averages over energy, so counts and shares are approximate.", "A shell's centre is the mean energy of the middle 80% of its filled states, over all its element's atoms, and its marks are the means around their 10% and 90% points. Its count includes its share of the bonds, so a formally empty shell has one too.", "What a shell has below the lowest energy that is counted, as in the 2s bands of N, O and F, is left out, so its count can be short.", "Energies are from the valence-band top, and states are counted down to −12 eV, or −17 for Ga 4s. A shell may have gaps between its marks, so its centre is a mean and needn't be a level. Weight in a distant band can pull a mark far out, and the centre too.", "The shares of the highest filled and the lowest empty state are means over any states that are degenerate with them. Those within 0.3 eV can differ, since a flatter band nearby can outweigh that state.", "The empty d shell of Sr is projected on for the shares, and not for the counts.", "The d shell of Sr is wide enough to take in part of the neighbours' states, so its weight in the filled states can be too high."], "caution": "Some of these results are doubtful; see the notes after them.", "structure": {"cell": {"a": 6.67, "c": 12.989}, "sites": [["Sr", "12k", 0.4074, 0, 0.124], ["Ga", "2a", 0, 0, 0.25], ["N", "4d", "1/3", "2/3", 0], ["N", "6g", 0.716, 0, 0.25]], "relaxed_in": "r²SCAN", "starting_structure": "a measured one from the Crystallography Open Database"}, "values": {"filled_shells": {"Ga 4s": {"electrons_per_atom": 0.9, "centre_eV": -7.36, "lower_mark_eV": -13.5, "upper_mark_eV": -4.7}, "Ga 4p": {"electrons_per_atom": 1.2, "centre_eV": -2.48, "lower_mark_eV": -2.7, "upper_mark_eV": -2.0}, "N 2p": {"electrons_per_atom": 4.7, "centre_eV": -1.08, "lower_mark_eV": -2.8, "upper_mark_eV": -0.3}}, "shares_within_0.3_eV_of_the_valence_band_top_percent": {"N 2p": 80, "Sr 4d": 14, "the rest": 6}, "shares_within_0.3_eV_of_the_conduction_band_bottom_percent": {"Sr 4d": 36, "N 2p": 8, "the rest": 57}, "shares_of_the_highest_filled_state_percent": {"N 2p": 83, "Sr 4d": 11, "the rest": 6}, "shares_of_the_lowest_empty_state_percent": {"Sr 4d": 33, "N 2p": 2, "the rest": 65}}, "ground_state": {"method": "r²SCAN", "program": "our DFT code", "energy_above_hull_meV_per_atom": 0, "magnetic_order": "none"}, "notes_on_the_results": {"notes": ["The rest of the states lies in shells that aren't named, such as most elements' outer s, or in no orbital, as between the atoms. At the conduction-band bottom it is so large that the named shells are a poor description. Most metals' empty p shells aren't projected on, so their neighbours' counts and shares take in part of that weight.", "The remaining notes are on the crystal's structure and ground state.", "At its size, the gap in r²SCAN is typically 20 to 40% too narrow, by our tests, and can be under half the real one."]}, "run_times": {"this_property": ["Our DFT code, r²SCAN single point with density of states, 2 runs (24 atoms, 75 k-points, 500-point k-mesh for the density of states): 17 to 27 s each on 16 vCPUs (AMD EPYC).", "Of these, the runs added for the analysis of the shells used 4.5 vCPU-minutes.", "Of these, the runs added for the analysis of the band edges used 7.2 vCPU-minutes."]}}